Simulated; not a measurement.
{"formula": "ScHf2Co3", "space_group": "P4/mmm", "property": "orbital make-up of the electronic states", "method": {"name": "r²SCAN, with Löwdin's projections of the states", "program": "our DFT code", "known_error": "In our tests on 61 crystals, our DFT code and VASP agreed within 0.05 eV on a centre and 1 point on a share nine times in ten, but another choice of orbitals often changes a share by 10 to 60% of itself, and typically moves a centre by 0.1 eV, or by 0.3 for an early metal's d and 0.7 for a metal's p."}, "notes": ["Our DFT code projects the states on free atoms' orbitals, made orthogonal by Löwdin's method, and our own script averages over energy, so counts and shares are approximate.", "A shell's centre is the mean energy of the middle 80% of its filled states, over all its element's atoms, and its marks are the means around their 10% and 90% points. Its count includes its share of the bonds, so a formally empty shell has one too.", "Energies are from the Fermi level, and states are counted down to −12 eV, or −17 for Sc 3d and Hf 5d. A shell may have gaps between its marks, so its centre is a mean and needn't be a level. Weight in a distant band can pull a mark far out, and the centre too.", "Densities of states are of both spins, and are converged to about 5%, except beside narrow peaks and in dips. Those at the Fermi level are averaged over about 0.1 eV, so beside a steep edge they take in its tail.", "The rest of the states lies in shells that aren't named, such as most elements' outer s, or in no orbital, as between the atoms. Most metals' empty p shells aren't projected on, so their neighbours' counts and shares take in part of that weight.", "The d shell of Sc is wide enough to take in part of the neighbours' states, so its weight in the filled states and at the Fermi level can be too high.", "These states are calculated without spin–orbit coupling, which would split Hf 5d.", "The remaining notes are on the crystal's structure and ground state.", "r²SCAN can give a metal moments that are too large, or that the real one lacks, and can choose the wrong order."], "structure": {"cell": {"a": 3.16, "c": 9.502}, "sites": [["Sc", "1a", 0, 0, 0], ["Hf", "2g", 0, 0, 0.3317], ["Co", "1d", 0.5, 0.5, 0.5], ["Co", "2h", 0.5, 0.5, 0.1752]], "relaxed_in": "r²SCAN", "starting_structure": "a calculated one from the Alexandria database"}, "values": {"filled_shells": {"Sc 3d": {"electrons_per_atom": 1.9, "centre_eV": -1.87, "lower_mark_eV": -3.7, "upper_mark_eV": -0.6}, "Hf 5d": {"electrons_per_atom": 3.2, "centre_eV": -2.56, "lower_mark_eV": -4.3, "upper_mark_eV": -0.8}, "Co 3d": {"electrons_per_atom": 7.8, "centre_eV": -2.21, "lower_mark_eV": -3.5, "upper_mark_eV": -1.1}}, "states_at_the_fermi_level_per_eV_per_atom": 0.36, "mean_states_per_eV_per_atom_in_ranges_from_the_fermi_level": {"−1.5 to 0 eV": 0.97, "−0.3 to 0 eV": 0.37, "0 to 0.3 eV": 0.36, "0 to 1.5 eV": 0.76}, "shares_at_the_fermi_level_percent": {"Hf 5d": 35, "Co 3d": 21, "Sc 3d": 14, "the rest": 30}, "states_at_the_fermi_level_per_eV_per_atom_of_its_element": {"Sc 3d": 0.3, "Hf 5d": 0.38, "Co 3d": 0.15}}, "ground_state": {"method": "r²SCAN", "program": "our DFT code", "energy_above_hull_meV_per_atom": 0, "magnetic_order": "ferromagnetic"}, "notes_on_the_results": {"notes": ["Within 1.5 eV of the Fermi level the density of states, per eV and atom and averaged over about 0.1 eV, is highest (2.04) at +1.35 eV. Within 1.5 eV of the Fermi level it is lowest (0.35) at +0.05 eV."]}, "run_times": {"this_property": ["Our DFT code, r²SCAN single point with density of states (6 atoms, 484 k-points, 3,087-point k-mesh for the density of states, spin-polarised): 30 s on 16 vCPUs (AMD EPYC)."]}}